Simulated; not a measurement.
{"formula": "BaSrNb4O12", "space_group": "P4/mmm", "property": "electric field gradients and quadrupole couplings", "method": {"name": "r²SCAN", "program": "dft", "known_error": "In our tests on 74 crystals, 83 quadrupole couplings of various elements lay typically 10% from the measured ones, and within 25% four times in five, though small ones can be far off."}, "notes": ["The gradients are for atoms at rest. Vzz is the tensor's principal value of largest size. A coupling is the size of eQVzz/h, for the isotope's tabulated quadrupole moment Q (Stone, IAEA, INDC(NDS)-0833, 2021). A site's number counts its element's sites in the structure's order.", "The remaining notes are on the crystal's structure and ground state.", "The gap in r²SCAN is typically 20 to 30% too narrow, by our tests."], "structure": {"cell": {"a": 5.622, "c": 7.949}, "sites": [["Ba", "1a", 0, 0, 0], ["Sr", "1d", 0.5, 0.5, 0.5], ["Nb", "4i", 0, 0.5, 0.252], ["O", "2e", 0, 0.5, 0.5], ["O", "2f", 0, 0.5, 0], ["O", "8r", 0.2518, 0.2518, 0.2546]], "relaxed_in": "r²SCAN", "starting_structure": "a calculated one from the Materials Project"}, "values": {"sites": {"Ba": {"Vzz_1e21_V_per_m2": 1.42, "asymmetry": 0.0, "isotope": "137Ba", "quadrupole_coupling_size_MHz": 8.09, "highest_NQR_line_MHz": 4.04}, "Sr": {"Vzz_1e21_V_per_m2": -0.66, "asymmetry": 0.0, "isotope": "87Sr", "quadrupole_coupling_size_MHz": 4.87, "highest_NQR_line_MHz": 0.812}, "Nb": {"Vzz_1e21_V_per_m2": 0.71, "asymmetry": 0.73, "Vzz_axis": "at right angles to c", "isotope": "93Nb", "quadrupole_coupling_size_MHz": 5.49, "highest_NQR_line_MHz": 0.874}, "O1": {"Vzz_1e21_V_per_m2": -2.69, "asymmetry": 0.04, "isotope": "17O", "quadrupole_coupling_size_MHz": 1.66, "highest_NQR_line_MHz": 0.499}, "O2": {"Vzz_1e21_V_per_m2": -2.4, "asymmetry": 0.29, "isotope": "17O", "quadrupole_coupling_size_MHz": 1.49, "highest_NQR_line_MHz": 0.439}, "O3": {"Vzz_1e21_V_per_m2": -2.58, "asymmetry": 0.14, "isotope": "17O", "quadrupole_coupling_size_MHz": 1.6, "highest_NQR_line_MHz": 0.478}}}, "ground_state": {"method": "r²SCAN", "program": "dft", "energy_above_hull_meV_per_atom": 86, "magnetic_order": "none"}, "notes_on_the_results": {"notes": ["By Löwdin's projections, Nb's d orbitals hold 3.00 electrons, and dxy + dx²−y² − (dxz + dyz)/2 − dz² is 0.00, with z along the axis of Vzz. These counts move charge from anions to cations, so they compare only between sites with like neighbours, and to about 0.03 electron. A positive imbalance makes Vzz more positive, but uneven p orbitals, which aren't counted, often outweigh it."]}, "run_times": {"this_property": ["r²SCAN single point with electric field gradients (18 atoms, 150 k-points): 11 s on 4 vCPUs (AMD EPYC).", "r²SCAN single point (18 atoms, 150 k-points): 17 s on 4 vCPUs (AMD EPYC).", "Together these used 1.9 vCPU-minutes."]}}